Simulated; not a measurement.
{"formula": "NH4CoPO4·H2O", "space_group": "Pmn2_1", "property": "surface energy and band edges", "of": {"face": "(0 1 0)", "termination": "2 H, with N at 0.58 Å, 2 H at 1.18 Å and O at 1.98 Å beneath it as cut"}, "method": {"name": "r²SCAN+U+rVV10 (U = 2.3 eV on Co) on a slab, with HSE06 for the band edges that are marked so", "program": "dft", "known_error": "Magnets with a gap are untested, and on ten faces of other crystals ionisation energies were on average 0.8 eV too low in r²SCAN and 0.4 eV off in HSE06, and up to 1.7 and 1.1 too low. No slab in those tests had a U."}, "notes": ["The slab was started in the crystal's magnetic order, and no other was tried at the face.", "Layers, chains or molecules can stay where the learned potential left them, with forces under the limit, so the outer atoms' moves are unsure.", "The moments are sizes, for each element's outermost atoms, however deep those lie. Each is within a sphere whose radius is about 0.4 of its atom's shortest bond, so a change in that bond at the face changes the value by that alone.", "The cut isn't flat, but goes round some atoms.", "The cut breaks only hydrogen bonds, 15.1 H···O (1.98 Å) per nm², for the two new faces together.", "In the slab's middle, the orbitals that have a U started from the crystal's own filling. Near its faces they went on from a thinner slab's, which had started from that too. The free atoms were slightly shaken. The outer ions' other fillings weren't searched, and one may lie lower.", "The slab is bare and stoichiometric. A learned potential (PET-OMat) chose its cut and starting positions, from which r²SCAN+U+rVV10 relaxed it, with its middle held. A reconstruction may have been missed.", "The remaining notes are on the crystal's structure and ground state.", "In our tests on oxides, the gap in r²SCAN with a U missed measured ones by 0.5 eV on average, and was about as often too wide as too narrow.", "r²SCAN+U+rVV10 can choose the wrong magnetic order, or give one to a crystal that really has none."], "caution": "Some of these results are doubtful; see the notes after them.", "structure": {"cell": {"a": 5.592, "b": 8.73, "c": 4.752}, "sites": [["N", "2a", 0, 0.0269, 0], ["H", "2a", 0, 0.9615, 0.1844], ["H", "2a", 0, 0.9555, 0.8238], ["H", "4b", 0.1389, 0.3103, 0.4373], ["H", "4b", 0.1518, 0.0932, 0.9952], ["Co", "2a", 0, 0.4741, 0.8649], ["P", "2a", 0, 0.6929, 0.4379], ["O", "2a", 0, 0.2953, 0.5592], ["O", "2a", 0, 0.6656, 0.123], ["O", "2a", 0, 0.8662, 0.4977], ["O", "4b", 0.2199, 0.6169, 0.5856]], "relaxed_in": "r²SCAN+U+rVV10 (U = 2.3 eV on Co)", "starting_structure": "a measured one from the Crystallography Open Database", "slab": {"atoms": 84, "thickness_A": 26.2, "surface_cell": {"a": 4.75, "b": 5.59, "gamma": 90.0}}}, "values": {"surface_energy_J_per_m2": 0.45, "cleavage_energy_meV_per_A2": 56.3, "ionisation_energy_eV": 3.4, "electron_affinity_eV": -0.03, "ionisation_energy_hse06_eV": 3.94, "electron_affinity_hse06_eV": -0.7, "tensile_surface_stress_averaged_over_directions_N_per_m": 0.2, "outer_atoms_move_out_from_slab_middle_A": {"H": {"least": -1.87, "greatest": -0.27}}, "moment_within_spheres_of_topmost_atoms_μB": {"Co": 2.61}, "their_moment_within_spheres_in_the_crystal_μB": {"Co": 2.61}}, "ground_state": {"method": "r²SCAN+U+rVV10", "program": "dft", "energy_above_hull_meV_per_atom": 0, "magnetic_order": "antiferromagnetic"}, "notes_on_the_results": {"notes": ["Relaxing moves H atoms by up to 2.3 Å, so the values are of a face that has rearranged, and may no longer end as it was cut.", "In HSE06 the crystal and the slab may have their open shells in different states, so its band edges are less sure."]}, "run_times": {"this_property": ["The learned potential PET-OMat, first guess at the structure, which DFT may not use (28 atoms): 9 s on 4 vCPUs (Intel Xeon).", "The learned potential PET-OMat, screening and relaxations of candidate slabs, 4 runs: from 3.2 min (at most 96 atoms, 1 face) to 13 min (at most 200 atoms, 5 faces) on 16 vCPUs (AMD EPYC), summing to 32 min.", "r²SCAN+U+rVV10 relaxation in a fixed cell, 9 runs (spin-polarised): from 34 s (28 atoms, 60 k-points, 6 steps) to 6.4 min (56 atoms, 8 k-points, cell with vacuum, 9 steps) on 16 vCPUs (Intel Xeon), summing to 27 min.", "r²SCAN+U+rVV10 single point, 12 runs (spin-polarised): from 15 s (28 atoms, 60 k-points) to 4.3 min (140 atoms, 10 k-points, cell with vacuum) on 16 vCPUs (Intel Xeon), summing to 14 min.", "r²SCAN+U+rVV10 single point with band energies, 5 runs (spin-polarised): from 10 s (28 atoms, 32 k-points, bands at 1 k-point) to 9.1 min (140 atoms, 10 k-points, bands at 22 k-points, cell with vacuum) on 16 vCPUs (Intel Xeon), summing to 16 min.", "HSE06 single point with band energies (28 atoms, 24 k-points, bands at 2 k-points, spin-polarised): 64 s on 16 vCPUs (Intel Xeon).", "HSE06 single point, 3 runs (spin-polarised, cell with vacuum): from 2.6 min (56 atoms, 6 k-points) to 6.2 min (84 atoms, 6 k-points) on 16 vCPUs (Intel Xeon), summing to 14 min.", "Together these used 28 vCPU-hours.", "These runs were for 3 cuts of its faces together."]}}